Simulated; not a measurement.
{"formula": "CaSnSb2", "space_group": "I4/mcm", "property": "electric field gradients and quadrupole couplings", "method": {"name": "r²SCAN+rVV10", "program": "dft", "known_error": "In our tests on 74 crystals, 83 quadrupole couplings of various elements lay typically 10% from the measured ones, and within 25% four times in five, though small ones can be far off."}, "notes": ["The gradients are for atoms at rest. Vzz is the tensor's principal value of largest size. A coupling is the size of eQVzz/h, for the isotope's tabulated quadrupole moment Q (Stone, IAEA, INDC(NDS)-0833, 2021).", "Spin–orbit coupling is left out, which can move the gradients at and beside Sn and Sb. In our tests it moved some heavy elements' by next to nothing, and Bi's in Bi₂Se₃ by over half."], "caution": "Some of these results are doubtful; see the notes after them.", "values": {"sites": {"Ca": {"Vzz_1e21_V_per_m2": 0.33, "asymmetry": 0.0, "isotope": "43Ca", "quadrupole_coupling_size_MHz": 0.33, "highest_NQR_line_MHz": 0.071}, "Sn": {"Vzz_1e21_V_per_m2": 1.35, "asymmetry": 0.0}, "Sb": {"Vzz_1e21_V_per_m2": -33.0, "asymmetry": 0.2, "Vzz_axis": "at right angles to c", "isotope": "121Sb", "quadrupole_coupling_size_MHz": 434, "highest_NQR_line_MHz": 129}}}, "structure": {"cell": {"a": 8.071, "c": 7.095}, "sites": [["Ca", "4a", 0, 0, 0.25], ["Sn", "4b", 0, 0.5, 0.25], ["Sb", "8h", 0.1983, 0.6983, 0]], "relaxed_in": "r²SCAN+rVV10", "starting_structure": "a calculated one from the Alexandria database"}, "ground_state": {"method": "r²SCAN+rVV10", "program": "dft", "energy_above_hull_meV_per_atom": 37, "magnetic_order": "none"}, "notes_on_the_results": {"notes": ["By Löwdin's projections, Sb's p orbital along the axis of Vzz holds 1.50 electrons, and the two across it 1.07 each on average. These counts move charge from anions to cations, so they compare only between sites with like neighbours, and to about 0.03 electron. In our tests such counts followed large changes of a gradient, but not always those of about 10%.", "At Ca and Sn, a coarser mesh of k-points may change the gradient by up to a quarter, or by 0.04 × 10²¹ V/m² where it is small."]}, "run_times": {"this_property": ["r²SCAN+rVV10 single point with electric field gradients, 2 runs (8 atoms): 9 s (768 k-points) and 17 s (12×12×12 k-mesh) on 16 vCPUs (AMD EPYC).", "r²SCAN+rVV10 single point (8 atoms, 360 k-points): 24 s on 4 vCPUs (AMD EPYC).", "Together these used 8.5 vCPU-minutes."]}}